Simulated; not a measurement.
{"formula": "CsYZnSe3", "space_group": "Cmcm", "property": "the gap in a hybrid whose exact exchange follows the crystal's screening at every distance", "method": {"name": "a range-separated dielectric-dependent hybrid, starting from the crystal as relaxed in r²SCAN+rVV10", "program": "dft", "run_in": "DD-RSH-CAM with spin–orbit coupling", "in_general": "DD-RSH-CAM (Chen et al., 2018, Phys. Rev. Materials 2, 073803) has full exact exchange at short range, and at long range a share 1/ε∞, by r²SCAN. Elements beyond Ni bring spin–orbit coupling, except beside some lanthanides. Zero-point motion is omitted. On 37 semiconductors without O or Cu, at measured cells, its mean error was 0.16 eV, and plain HSE06's 0.22. Many oxides' gaps are 0.5 to 1 eV too wide. The DFT code gives the permittivity, the screening and the levels. Our own scripts fit the range, and find the band edges, taking levels between the k-mesh's points from a like hybrid of shorter range."}, "structure": {"cell": {"a": 4.129, "b": 15.784, "c": 10.908}, "sites": [["Cs", "4c", 0, 0.2589, 0.25], ["Y", "4a", 0, 0, 0], ["Zn", "4c", 0, 0.5409, 0.25], ["Se", "4c", 0, 0.946, 0.25], ["Se", "8f", 0, 0.3807, 0.5587]], "relaxed_in": "r²SCAN+rVV10", "starting_structure": "a measured one from the Crystallography Open Database"}, "values": {"band_gap_by_DD-RSH-CAM_in_eV": 3.59, "excess_of_the_least_direct_gap_over_the_band_gap_by_DD-RSH-CAM_in_eV": 0.11, "electronic_permittivity_by_r²SCAN": 5.04, "inverse_range_of_the_screening_in_Å⁻¹": 1.2}, "notes_on_the_results": {"notes": ["The DFT code calculated the crystal as relaxed in r²SCAN+rVV10, with no atom moved, and made its orbitals self-consistent in the dielectric-dependent hybrid DD-RSH-CAM. Here its share of exact exchange falls from 100% at short range to 19.9% at long range, and the rest is PBE's. The share is half way down when two electrons are 0.40 Å apart.", "The share at long range is the inverse of the electronic permittivity, which by perturbation theory in r²SCAN is 5.04, the mean of the principal values 4.16, 5.46 and 5.49.", "The inverse range, μ = 1.20 Å⁻¹, is fitted to the screening, as calculated at 1470 wavevectors in the random-phase approximation on r²SCAN's bands.", "Band gap in DD-RSH-CAM, with spin–orbit coupling: 3.59 eV, indirect, from Γ to the zone-boundary point k = (0, 1, 0). The least direct gap is 3.70 eV, at the zone-boundary point k = (0, 1, 0). Without the coupling the band gap is 3.69 eV. The change that the coupling makes was found on a coarser k-mesh. Here k is in the reciprocal axes of the conventional cell."]}, "run_times": {"this_calculation": ["r²SCAN DFPT permittivity and Born charges with their ground state (12 atoms, 81 k-points, 81-point k-mesh for the density and further k-points of its own for the field's response): 76 s on 16 vCPUs (Intel Xeon).", "RPA@r²SCAN dielectric matrix at one q-point with its ground state (12 atoms, 3 k-points, 1,483 empty bands, 150 eV screening cutoff): 22 s on 16 vCPUs (AMD EPYC).", "DD-RSH-CAM single point, 2 runs (12 atoms): 64 s (12 k-points) and 3.8 min (48 k-points) on 16 vCPUs.", "DD-RSH-CAM's screened stand-in single point with band energies, 2 runs (12 atoms): 2.4 min (12 k-points, bands at 4 k-points) and 3.3 min (48 k-points, bands at 1 k-point) on 16 vCPUs.", "r²SCAN+SOC single point with band energies (12 atoms, 20 k-points, with a search for the band edges over many further k-points): 10 s on 16 vCPUs (AMD EPYC).", "DD-RSH-CAM+SOC single point (12 atoms, 12 k-points): 3.6 min on 16 vCPUs (AMD EPYC).", "Together these used 4.3 vCPU-hours."]}}